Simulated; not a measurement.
{"formula": "Ni4Pd2Pt", "space_group": "Cmmm", "property": "magnetic ground state among collinear orders", "method": {"name": "r²SCAN", "program": "dft", "known_error": "On metals of V to Ni other than oxides and halides in our tests, it told rightly whether a magnet has a net moment or is an antiferromagnet in 82 of 96, made strong magnets' net moments 14% too large on average, and gave moments to 13 of 22 that have no magnetic order. Its competing phases and elements may have used any of our builds. Put on one zero, their energies agreed within 0.13 meV per atom in nine of ten, but about one magnetic run in fifty ended in another state."}, "notes": ["The moments are spins alone, and a site's is that within a sphere whose radius is about 0.4 of its atom's shortest bond.", "A label such as Ni1 counts that element's sites, in the structure's order.", "The values with spin–orbit coupling rest on a further run, with no atom moved and the spins started along c. All the others leave it out.", "Moments that are too large can reverse the polarisation's sign, as they do in iron.", "In our tests r²SCAN made most magnetic metals' net moments too large, a few by over half. A weak moment can be several times too large, and even a large one may not be real."], "caution": "Some of these results are doubtful; see the notes after them.", "structure": {"cell": {"a": 2.669, "b": 25.282, "c": 2.661}, "sites": [["Ni", "4i", 0, 0.0725, 0], ["Ni", "4j", 0, 0.3675, 0.5], ["Pd", "4i", 0, 0.2031, 0], ["Pt", "2c", 0.5, 0, 0.5]], "relaxed_in": "r²SCAN", "starting_structure": "a calculated one from the Alexandria database"}, "values": {"magnetic_order": "ferromagnetic", "kind_of_order_is_decided_in_this_method": false, "net_moment_μB_per_formula_unit": 3.98, "magnetisation_T": 0.52, "site_moments_μB": {"Ni1": 0.87, "Ni2": 0.92, "Pd": 0.23, "Pt": 0.25}, "spin_polarisation_at_fermi_level_percent": -57, "with_spin_orbit": {"sizes_of_spin_moments_μB": {"Ni": 0.88, "Pd": 0.21, "Pt": 0.24}, "net_spin_moment_μB_per_formula_unit": 3.86}, "without_it_on_the_same_k_points": {"sizes_of_spin_moments_μB": {"Ni": 0.89, "Pd": 0.21, "Pt": 0.24}, "net_spin_moment_μB_per_formula_unit": 3.9}, "list_of_orders": [{"order": "parallel spins", "energy_meV_per_magnetic_atom": 0}, {"order": "spins opposed in none of the Ni1–Ni2 pairs at 2.42 Å, none of the Ni1–Ni1 pairs at 3.67 Å and all of the Ni2–Ni2 pairs at 6.09 Å", "energy_meV_per_magnetic_atom": 3.3}, {"order": "spins opposed in none of the Ni1–Ni2 pairs at 2.42 Å, all of the Ni1–Ni1 pairs at 3.67 Å and none of the Ni2–Ni2 pairs at 6.09 Å", "energy_meV_per_magnetic_atom": 6.7}]}, "ground_state": {"method": "r²SCAN", "program": "dft", "energy_above_hull_meV_per_atom": 81}, "notes_on_the_results": {"notes": ["By their coarse meshes of k-points, the list's energies can be several meV off.", "The polarisation is averaged over about 0.1 eV, and is negative since it favours the minority spin.", "The magnetic order is undecided, since the lowest states are too close to rank with confidence. One of them has opposed spins and no net moment, and the values are for another.", "This is the lowest state found from 27 collinear starts. The list's distances and energies, per Ni, are from rougher runs with fewer k-points, on the structure relaxed from parallel spins. With the two compared states relaxed and with the full k-points, the best other state lies 3.9 meV per Ni higher. The list leaves out further states, from +10.6 up."]}}